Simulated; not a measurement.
{"formula": "TlPuH2Br8", "space_group": "P-1", "property": "relaxed structure and formation energy", "method": {"name": "r²SCAN+rVV10", "program": "dft", "known_error": "On molecular and organic crystals with hydrogen in our tests, none with a Hubbard U, it put 14 formation energies 0.1 eV per atom below their measured enthalpies, and made volumes 5% too small, on average."}, "notes": ["A learned potential took the relaxation's first steps, and DFT finished it. No distortion of lower symmetry was looked for, except any that an order of spins or orbitals brings, so the crystal may be unstable against one.", "The values with spin–orbit coupling rest on a further run, with no atom moved and the spins started along c. All the others leave it out. With Pa to Cm we haven't tested the coupling's effect on the formation energy against measurement, and it can differ much between functionals and between programs.", "The hull is built from a list of measured and predicted phases of these elements, in the same method. Most of those were relaxed by a learned potential and then loosely by DFT, which in a few left the potential's cell as it was.", "In our tests the cohesive energies of Th to Cm missed by up to 1 eV per atom.", "Without spin–orbit coupling, which lowers free atoms of Tl, Pb, Bi and Po, the cohesive energy is too high.", "The density takes Pu's mass number as 244.", "A label such as Br1 counts that element's sites, in the structure's order.", "Through its 6 Br, Tl shares edges with 2 Pu. Through its 6 Br, Pu shares edges with 2 Tl.", "Our list of phases has no other structure of this formula, so none was compared.", "A partly filled 5f shell has several states in r²SCAN, and a calculation can end in one that is up to 0.1 eV per atom above the lowest, with another gap and another ranking of the magnetic orders.", "The moments on plutonium are the spins alone, without the orbital moment, which opposes the spin and is usually as large or larger. The real moments on plutonium, and their order, may be quite different, or they may vanish.", "Plutonium has no stable isotope, so this crystal is radioactive.", "Its gap is called direct or indirect in the zone of the magnetic cell, which is twice as large as the crystal's primitive cell and folds its bands. r²SCAN puts the filled 5f levels of plutonium too high and the empty ones too low, so the real gap may be much wider than r²SCAN's, as it was by 1.5 to 2 eV in our tests of three dioxides.", "r²SCAN+rVV10 can choose the wrong magnetic order, or give one to a crystal that really has none."], "structure": {"cell": {"a": 6.658, "b": 7.174, "c": 9.049, "alpha": 106.52, "beta": 86.48, "gamma": 115.08}, "sites": [["Tl", "1a", 0, 0, 0], ["Pu", "1b", 0, 0, 0.5], ["H", "2i", 0.4517, 0.552, 0.7806], ["Br", "2i", 0.0953, 0.7729, 0.2369], ["Br", "2i", 0.0309, 0.7421, 0.653], ["Br", "2i", 0.4326, 0.2597, 0.5726], ["Br", "2i", 0.4533, 0.7149, 0.92]], "relaxed_in": "r²SCAN+rVV10", "before_relaxation": {"source": "a calculated one from the Alexandria database", "space_group": "P-1", "cell": {"a": 7.457, "b": 8.126, "c": 9.256, "alpha": 110.92, "beta": 90.23, "gamma": 115.5}, "sites": [["Tl", "1a", 0, 0, 0], ["Pu", "1b", 0, 0, 0.5], ["H", "2i", 0.4481, 0.5504, 0.7938], ["Br", "2i", 0.0682, 0.7863, 0.2268], ["Br", "2i", 0.0701, 0.7896, 0.6432], ["Br", "2i", 0.3974, 0.2659, 0.5817], ["Br", "2i", 0.4841, 0.728, 0.9333]]}}, "values": {"formation_energy_eV_per_atom": -0.861, "energy_above_hull_meV_per_atom": 70, "cohesive_energy_eV_per_atom": 2.74, "band_gap_eV": 0.56, "gap_is_direct": true, "least_direct_gap_eV": 0.56, "density_g_per_cm3": 4.83, "volume_Å3_per_atom": 31.2, "magnetic_order": "antiferromagnetic", "kind_of_order_is_decided_in_this_method": true, "net_moment_μB_per_formula_unit": 0.0, "formation_energy_with_spin_orbit_eV_per_atom": -0.868, "band_gap_with_spin_orbit_eV": 0.6, "dimensions_of_bonding": 1, "is_polar": false, "nearest_neighbours_Å": {"H–Br": 1.45, "Pu–Br": 2.68, "Tl–Br": 3.2}, "neighbours": {"Tl": "6 Br (2 at 3.20, 2 at 3.27 and 2 at 3.34 Å) [TlBr₆ octahedron, angles 71 to 109°]", "Pu": "6 Br at 2.68 Å [PuBr₆ octahedron]", "H": "1 Br at 1.45 Å, facing 1 Br at 2.35 Å (Br–H···Br 173°)", "Br1 and Br2": "1 Pu at 2.68 Å and 1 Tl at 3.20 to 3.27 Å", "Br3": "1 H at 2.35 Å (bonded to another atom) and 1 Pu at 2.68 Å", "Br4": "1 H at 1.45 Å and 1 Tl at 3.34 Å"}, "lowest_mixture_of_other_formulas": [{"formula": "HBr", "space_group": "Cmc2_1", "share_of_atoms": 0.333, "formation_energy_eV_per_atom": -0.264, "structure_is_from": "the Materials Project"}, {"formula": "PuBr4", "space_group": "C2/c", "share_of_atoms": 0.312, "formation_energy_eV_per_atom": -1.583, "structure_is_by_analogy": true}, {"formula": "Tl2PuBr6", "space_group": "P2_1/c", "share_of_atoms": 0.188, "formation_energy_eV_per_atom": -1.346, "structure_is_from": "Alexandria"}, {"formula": "TlBr3", "space_group": "C2/m", "share_of_atoms": 0.167, "formation_energy_eV_per_atom": -0.577, "structure_is_by_analogy": true}], "energy_above_that_mixture_meV_per_atom": 70}, "notes_on_the_results": {"notes": ["The strongest bonds, judged by their lengths, form chains, and the shortest contact between those is H–Br at 2.35 Å. Between atoms other than H it is Br–Br at 3.66 Å.", "The formation energy is relative to hcp Tl, distorted δ-Pu (not its usual form, antiferromagnetic in r²SCAN+rVV10, unlike the real metal), H₂ molecules and solid Br₂.", "Spin–orbit coupling changes the gap by at most a third, and on average narrows the direct gaps by under a third of the least one, so the bands are taken not to be inverted by it."]}, "run_times": {"relaxation_and_ground_state": ["The learned potential PET-OMat, first guess at the structure, which DFT may not use (12 atoms): 11 s on 4 vCPUs (AMD EPYC).", "r²SCAN+rVV10 single point, 18 runs (spin-polarised): from 26 s (12 atoms, 48 k-points, light settings) to 4.8 min (24 atoms, 24 k-points, light settings) on 16 vCPUs, summing to 38 min.", "r²SCAN+rVV10 relaxation, 5 runs (spin-polarised): from 2.1 min (12 atoms, 60 k-points, 2 steps) to 18 min (12 atoms, 48 k-points, 26 steps) on 16 vCPUs (Intel Xeon), summing to 36 min.", "r²SCAN+rVV10 single point with band energies, 4 runs (24 atoms, spin-polarised): from 4.7 min (24 k-points, bands at 13 k-points) to 16 min (60 k-points, bands at 45 k-points) on 16 vCPUs, summing to 50 min.", "r²SCAN+rVV10+SOC single point with band energies, 2 runs (24 atoms, 24 k-points): 12 min (bands at 13 k-points) and 47 min (with a search for the band edges over many further k-points) on 16 vCPUs (Intel Xeon).", "Together these used 49 vCPU-hours."]}}